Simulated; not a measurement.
{"formula": "PrMnSi", "space_group": "P4/nmm", "property": "plasma frequency and Fermi velocity", "method": {"name": "r²SCAN", "program": "Our DFT code and BoltzTraP2 26.3.1", "known_error": "In our tests on 28 metals, its plasma frequencies missed the measured ones by 13% in the median and were mostly too high, most of all in the magnets Fe and FeSn, at 1.7 and 2.6 times the measured."}, "notes": ["BoltzTraP2 interpolated the bands from 225 irreducible k-points. The sums over the Fermi surface are at 300 K, without spin–orbit coupling. The plasma frequency is Drude's, unscreened. All electrons are taken to have one mean free path λ, which isn't calculated. Correlations that make electrons heavier are left out.", "These are the figures of the magnetic order that is given, and can change much with that order.", "The remaining notes are on the crystal's structure and ground state.", "Pr is calculated as trivalent, with its 4f electrons held in the core, so their moment and levels are left out. Its PAW file is pslibrary's, regenerated with an added f projector that was set by agreement with VASP.", "r²SCAN can give a metal moments that are too large, or that the real one lacks, and can choose the wrong order.", "r²SCAN's large moments on Mn made several metals' volumes over 5% too large in our tests."], "values": {"plasma_frequency_eV": 2.13, "rms_fermi_velocity_1e5_m_per_s": 2.57, "resistivity_times_mean_free_path_1e-16_ohm_m2": 31.2, "lowest_plasma_frequency_eV": 1.49, "highest_plasma_frequency_eV": 2.39, "resistivity_times_mean_free_path_along_best_axis_1e-16_ohm_m2": 26.0, "resistivity_times_mean_free_path_along_worst_axis_1e-16_ohm_m2": 52.6, "spin_polarisation_of_current_percent": 4}, "structure": {"origin_choice": 2, "cell": {"a": 4.167, "c": 7.403}, "sites": [["Pr", "2c", 0.25, 0.25, 0.3392], ["Mn", "2a", 0.75, 0.25, 0], ["Si", "2c", 0.25, 0.25, 0.7965]], "relaxed_in": "r²SCAN", "starting_structure": "a calculated one from the Materials Project"}, "ground_state": {"method": "r²SCAN", "program": "our DFT code", "energy_above_hull_meV_per_atom": 0, "magnetic_order_without_4f_moments": "ferrimagnetic"}, "notes_on_the_results": {"notes": ["The plasma frequency is 2.39 eV in the ab plane and 1.49 along c, with a root mean square of 2.13.", "The resistivity times λ is 26.0 × 10⁻¹⁶ Ω m² in the ab plane and 52.6 along c, with a harmonic mean of 31.2.", "The mean plasma frequency is 1.54 eV for the majority spin and 1.48 eV for the minority spin, which add in squares. In these sums the two spins have 0.27 and 0.30 states per eV and atom, with root-mean-square velocities of 2.70 and 2.44 × 10⁵ m/s. With one relaxation time, the current's spin polarisation is 4%, in favour of the majority spin."]}, "run_times": {"this_property": ["Our DFT code, r²SCAN single point with band energies, 5 runs (12 atoms, 392 k-points, spin-polarised): from 21 s (bands at 90 k-points) to 45 s (bands at 320 k-points) on 16 vCPUs (AMD EPYC), summing to 2.7 min.", "BoltzTraP2, band interpolation and Boltzmann transport, 3 runs (12 atoms): from 3 s (17 bands, 225 irreducible k-points) to 4 s (16 bands, 90 irreducible k-points) on 4 vCPUs (AMD EPYC), summing to 11 s.", "Together these used 44 vCPU-minutes."]}}